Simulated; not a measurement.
{"formula": "Mg5ZnIn2", "space_group": "I4/mmm", "property": "Bader charges", "method": {"name": "r²SCAN, with Bader's analysis of the density", "program": "our DFT code", "known_error": "In our tests on over 100 crystals, our DFT code's and VASP's mean charges of an element differed by 0.01 e in the median, and by about 0.3 e at most, in perchlorates, where our DFT code's match a calculation with all the electrons."}, "notes": ["Sites are numbered by element in the order of the structure's list, and are given only where an element's atoms differ by 0.05 e or more.", "A Bader charge is not an oxidation state: in a salt it's usually smaller, and in an alloy it also counts how the atoms share the space.", "Our own script averages the atoms' charges, and gives any maximum of the density on a bond between two like atoms of a non-metal or metalloid to those atoms.", "Electrons between the atoms, as in an electride, count as an atom's unless the density has a maximum there."], "values": {"mean_charges_e": {"Mg": 1.09, "Zn": -2.85, "In": -1.3}, "charges_of_unlike_sites_e": {"Mg1": 0.31, "Mg2": 1.28}, "mean_basin_volumes_Å3": {"Mg": 11.1, "Zn": 44.7, "In": 35.3}}, "structure": {"cell": {"a": 4.437, "c": 17.376}, "sites": [["Mg", "2a", 0, 0, 0], ["Mg", "8g", 0, 0.5, 0.1197], ["Zn", "2b", 0, 0, 0.5], ["In", "4e", 0, 0, 0.2486]], "relaxed_in": "r²SCAN", "starting_structure": "a calculated one from the Alexandria database"}, "ground_state": {"method": "r²SCAN", "program": "our DFT code", "energy_above_hull_meV_per_atom": 70, "magnetic_order": "none"}, "run_times": {"this_property": ["Our DFT code, r²SCAN single point with Bader charges (8 atoms, 512 k-points): 19 s on 4 vCPUs (AMD EPYC)."]}}